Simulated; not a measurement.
{"material": "amorphous Ge₂₅Sb₂₀Te₅₅", "nominal_atomic_percent": {"Ge": 25.0, "Sb": 20.0, "Te": 55.0}, "how_its_cells_were_made": "A learned potential (a NEP) cooled 6 melts of about 100 atoms (starting temperature 1200 K) at 0.7 to 6.3 K/ps, under 0.3 GPa, and another, PET-MAD, annealed them. VASP, in r²SCAN+rVV10 without spin, then relaxed each glass's atoms and volume at 0 K. The melts were cooled under a load, which was chosen to bring six trial glasses near their measured densities. So fast a quench leaves more disorder than a real glass has, and the composition may really crystallise or unmix.", "cell": "Number 2 of 6. One cell's values scatter about the glass's.", "atoms_in_the_cell": {"Ge": 25, "Sb": 20, "Te": 55}, "structure": {"method": "A learned potential's quench, last relaxed in r²SCAN+rVV10 by our DFT code.", "cubic_cell_side_angstrom": 14.87, "positions_angstrom": {"Ge": [[5.67, 3.55, 9.38], [12.06, 6.27, 1.96], [12.37, 2.52, 14.29], [10.79, 8.78, 5.16], [9.24, 6.74, 13.33], [0.42, 9.94, 2.1], [8.8, 13.77, 11.32], [9.82, 14.68, 0.09], [12.33, 14.51, 2.88], [0.31, 6.17, 1.69], [13.18, 1.35, 10.25], [14.81, 2.19, 8.38], [13.61, 6.11, 5.65], [9.85, 4.47, 14.59], [14.46, 7.76, 9.2], [5.63, 13.19, 1.98], [12.98, 12.36, 5.79], [4.8, 7.45, 5.7], [3.6, 7.23, 2.06], [2.04, 12.72, 10.53], [7.07, 1.63, 1.26], [8.74, 10.91, 13.26], [7.69, 0.81, 6.9], [13.02, 13.43, 14.15], [3.17, 2.73, 2.21]], "Sb": [[1.74, 13.37, 0.82], [2.71, 3.74, 6.07], [10.54, 0.98, 6.83], [7.5, 8.4, 8.08], [13.85, 13.55, 8.07], [3.44, 5.49, 13.8], [7.26, 8.75, 1.85], [12.67, 9.05, 12.64], [13.36, 5.19, 10.46], [1.73, 0.3, 13.44], [0.27, 8.37, 5.13], [8.74, 4.84, 6.75], [5.14, 11.9, 12.58], [5.67, 5.62, 0.8], [6.42, 12.11, 5.51], [8.33, 9.79, 10.68], [4.47, 0.48, 5.29], [9.31, 3.06, 11.36], [10.74, 10.76, 9.39], [2.24, 4.36, 10.19]], "Te": [[12.76, 8.73, 2.64], [5.25, 4.03, 3.12], [12.86, 9.87, 6.57], [1.59, 3.99, 0.5], [6.66, 7.05, 12.53], [1.67, 12.62, 7.93], [6.35, 3.12, 6.67], [6.82, 12.18, 10.11], [9.12, 10.34, 6.88], [14.78, 13.79, 11.62], [11.33, 6.68, 6.87], [10.39, 13.54, 9.1], [5.14, 9.72, 7.38], [4.16, 0.86, 0.71], [4.14, 3.35, 12.14], [3.83, 12.73, 4.35], [2.07, 6.18, 4.01], [14.83, 11.33, 14.64], [14.3, 12.65, 3.61], [4.67, 9.14, 3.52], [7.26, 14.86, 4.32], [9.93, 3.01, 4.9], [11.16, 12.69, 1.21], [4.13, 5.64, 8.54], [2.93, 10.46, 11.47], [7.55, 1.11, 10.4], [5.58, 14.1, 7.67], [14.21, 0.73, 0.68], [0.97, 6.67, 11.36], [3.92, 14.35, 11.48], [11.27, 3.19, 9.22], [10.63, 13.44, 5.08], [14.22, 10.09, 10.48], [9.52, 5.71, 2.1], [5.72, 9.09, 14.28], [0.23, 4.75, 7.6], [7.3, 3.52, 14.17], [13.03, 5.84, 14.49], [13.34, 4.52, 3.57], [13.78, 0.93, 6.3], [1.57, 1.86, 4.06], [3.94, 11.58, 0.59], [10.68, 7.52, 11.15], [9.71, 8.9, 14.81], [7.29, 14.24, 14.47], [1.77, 8.21, 0.38], [14.21, 3.0, 12.17], [9.98, 1.7, 1.79], [1.66, 8.31, 7.59], [7.76, 5.17, 10.09], [11.1, 0.56, 12.73], [7.75, 11.41, 2.68], [11.24, 11.5, 12.37], [7.45, 6.75, 5.01], [2.57, 1.63, 8.02]]}}, "density": {"method": "The volume that VASP's r²SCAN+rVV10 gave after the learned potential's quench.", "known_error": "It was about 4% under the measured density in 32 chalcogenide glasses and films.", "g_per_cm3": 5.69}, "thermal_conductivity": {"method": "Calculated by the harmonic theory of Allen and Feldman, in r²SCAN+rVV10 without spin, by our plane-wave PAW DFT code. That relaxed the cell's atoms again at its volume, to 0.003 eV/Å, and found its force constants by perturbation theory, at 300 eV and Γ. They were interpolated to 4×4×4 wavevectors. The long-ranged forces of the Born charges are left out in this cell, where the filled and empty levels at that k-point, which may be a defect's, lie within 0.5 eV, and the levels there are smeared by 0.05 eV. A mode's diffusivity sums its couplings to the others by the heat flux, and we gave that sum's delta function a Gaussian's standard deviation of 0.28 meV, which is four spacings of the lower half of the modes. The modes have Bose–Einstein statistics, and the structure is frozen at every temperature. Anharmonicity, the long free paths of sound waves, any electrons' heat and a film's interfaces are left out.", "known_error": "It usually reads low, and it failed its check on changes. For about 35 chalcogenide glasses and films at room temperature, it gave a median of about 0.75 of the measured value, and 0.6 to 1.15 for eight in ten. Most bulk selenides read about 0.7, as did Ge₂Sb₂Te₅, the best-measured film, while one laboratory's films and two Te-rich glasses mostly read high. It followed the changes among bulk Ge–Ga–Se glasses, but among like tellurides it did worse than assuming none. Other temperatures are unchecked, and many such glasses soften or crystallise below 600 K.", "at_300_k_w_per_m_k": 0.154, "along_x_y_and_z_at_300_k_w_per_m_k": [0.162, 0.147, 0.155], "by_temperature_w_per_m_k": {"100 K": 0.144, "150 K": 0.15, "200 K": 0.153, "250 K": 0.154, "300 K": 0.154, "400 K": 0.155, "500 K": 0.155, "600 K": 0.155}}, "notes_on_the_results": {"remarks": ["4 of the 6 melts showed Bragg peaks at first, and ended amorphous only when cooled again, faster."]}, "run_times": ["r²SCAN+rVV10 relaxation, perturbation theory and Allen–Feldman sums in our DFT code (100 atoms): 2,763 s on 16 vCPUs (AMD EPYC)."]}